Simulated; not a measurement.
{"formula": "Ti6Ga2O", "space_group": "Fm-3m", "property": "surface energy and band edges", "of": {"face": "(1 0 0)", "terminations": ["Ti4O, with Ti2Ga2 at 2.02 Å beneath it as cut", "Ti2Ga2, with Ti4O at 2.02 Å beneath it as cut"]}, "method": {"name": "r²SCAN on a slab, with HSE06 for the band edges that are marked so", "program": "dft", "known_error": "In our tests on ten faces, ionisation energies were on average 0.4 eV off in HSE06 and 0.8 in r²SCAN, and up to 1.1 and 1.7 too low (MgO), and seven faces' affinities 0.3 and 0.4 eV off on average, and up to 0.9 and 1.2; the surface energy is untested."}, "notes": ["The band edges given are the crystal's own.", "The surface stress is rough: in our test on one face of a metal, it went from 0.8 to 1.9 N/m with the mesh and the thickness.", "The slab's two sides differ, so its energy and stress are their means, and any pair of numbers is in the order of the terminations.", "The slab is bare and stoichiometric. A learned potential (PET-OMat) chose its cut and starting positions, from which r²SCAN relaxed it, with its middle held. A reconstruction may have been missed.", "The remaining notes are on the crystal's structure and ground state.", "In an intermetallic compound, boride, carbide or silicide of a transition metal, the gap in r²SCAN can be too wide as well as too narrow."], "caution": "Some of these results are doubtful; see the notes after them.", "structure": {"cell": {"a": 8.091}, "sites": [["Ti", "24e", 0.2597, 0, 0], ["Ga", "8c", 0.25, 0.25, 0.25], ["O", "4a", 0, 0, 0]], "relaxed_in": "r²SCAN", "starting_structure": "a calculated one from the Alexandria database", "slab": {"atoms": 45, "thickness_A": 20.2, "surface_cell": {"a": 5.72, "b": 5.72, "gamma": 90.0}}}, "values": {"mean_surface_energy_J_per_m2": 1.94, "ionisation_energy_eV": [4.13, 3.84], "electron_affinity_eV": [4.0, 3.71], "ionisation_energy_hse06_eV": [4.23, 3.75], "electron_affinity_hse06_eV": [3.91, 3.44], "work_function_eV": [4.0, 3.71], "mean_tensile_surface_stress_averaged_over_directions_N_per_m": 2.8, "outer_atoms_move_out_from_slab_middle_A": [{"Ti": -0.1, "O": 0.28}, {"Ti": 0.01, "Ga": -0.09}]}, "ground_state": {"method": "r²SCAN", "program": "dft", "energy_above_hull_meV_per_atom": 27, "magnetic_order": "none"}, "notes_on_the_results": {"notes": ["The slab has no gap, because its faces have states of their own or charge passes between them. Moments or a larger reconstruction could open a gap and lower the energy.", "HSE06 was run on a mesh that is coarse for a slab with no gap, so its band edges are less sure.", "The cut breaks 24.4 Ti–Ga (2.86 Å), 24.4 Ti–Ti (2.75 to 2.97 Å) and 3.1 Ti–O (2.10 Å) bonds per nm², for the two new faces together."]}, "run_times": {"this_property": ["The learned potential PET-OMat, first guess at the structure, which DFT may not use (9 atoms): 11 s on 4 vCPUs (AMD EPYC).", "The learned potential PET-OMat, screening and relaxations of candidate slabs, 3 runs (at most 128 atoms): from 29 s (1 face) to 1.7 min (7 faces) on 16 vCPUs (Intel Xeon), summing to 2.7 min.", "r²SCAN single point, 12 runs: from 9 s (9 atoms, 200 k-points) to 14 min (45 atoms, 100 k-points, cell with vacuum) on 4 vCPUs, summing to 30 min.", "r²SCAN single point, 3 runs (cell with vacuum): from 57 s (45 atoms, 100 k-points) to 88 s (54 atoms, 70 k-points) on 16 vCPUs (AMD EPYC), summing to 3.5 min.", "r²SCAN single point (90 atoms, 60 k-points, cell with vacuum): 8 s on one H100 GPU.", "r²SCAN single point, 4 runs: from 96 s (27 atoms, 100 k-points, cell with vacuum) to 7.7 min (18 atoms, 840 k-points) on 4 vCPUs (Intel Xeon), summing to 15 min.", "r²SCAN single point, 2 runs (cell with vacuum): 31 s (36 atoms, 70 k-points) and 2.8 min (54 atoms, 60 k-points) on 16 vCPUs (AMD EPYC).", "r²SCAN relaxation in a fixed cell, 2 runs (cell with vacuum): 29 s (27 atoms, 16 k-points, 5 steps) and 3.0 min (36 atoms, 12 k-points, 6 steps) on 4 vCPUs.", "r²SCAN relaxation in a fixed cell, 3 runs (cell with vacuum): from 14 s (27 atoms, 49 k-points, 5 steps) to 1.8 min (54 atoms, 28 k-points, 4 steps) on 16 vCPUs, summing to 2.4 min.", "r²SCAN relaxation in a fixed cell (54 atoms, 12 k-points, cell with vacuum, 6 steps): 4 s on one H100 GPU.", "r²SCAN relaxation in a fixed cell, 4 runs (cell with vacuum): from 44 s (45 atoms, 49 k-points, 4 steps) to 3.2 min (90 atoms, 28 k-points, 2 steps) on 16 vCPUs, summing to 5.9 min.", "r²SCAN relaxation in a fixed cell, 2 runs (27 atoms, cell with vacuum, 5 steps): 40 s (16 k-points) and 66 s (49 k-points) on 4 vCPUs (Intel Xeon 6975P-C).", "HSE06 single point with band energies (9 atoms, 5×5×5 k-mesh, bands at 4 k-points): 15 s on 16 vCPUs (AMD EPYC).", "HSE06 single point (9 atoms, 5×5×5 k-mesh): 11 s on 16 vCPUs (AMD EPYC).", "HSE06 single point with band energies, 3 runs (9 atoms, 5×5×5 k-mesh): from 14 s (bands at 10 k-points) to 29 s (bands at 11 k-points) on 16 vCPUs, summing to 63 s.", "r²SCAN single point with band energies (9 atoms, 5×5×5 k-mesh, bands at 1 k-point): 3 s on 4 vCPUs (AMD EPYC 9R45).", "HSE06 single point, 4 runs (cell with vacuum): from 93 s (27 atoms, 16 k-points) to 4.7 min (54 atoms, 12 k-points) on 16 vCPUs, summing to 10 min.", "Together these used 11 vCPU-hours and 12 s of an H100.", "These runs were for 4 cuts of its faces together."]}}